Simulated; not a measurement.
{"formula": "Ba2HgWO6", "space_group": "C2/m", "property": "orbital make-up of the electronic states", "method": {"name": "r²SCAN, with Löwdin's projections of the states", "program": "our DFT code", "known_error": "In our tests on 61 crystals, our DFT code and VASP agreed within 0.05 eV on a centre and 1 point on a share nine times in ten, but another choice of orbitals often changes a share by 10 to 60% of itself, and typically moves a centre by 0.1 eV, or by 0.3 for an early metal's d and 0.7 for a metal's p."}, "notes": ["Our DFT code projects the states on free atoms' orbitals, made orthogonal by Löwdin's method, and our own script averages over energy, so counts and shares are approximate.", "A shell's centre is the mean energy of the middle 80% of its filled states, over all its element's atoms, and its marks are the means around their 10% and 90% points. Its count includes its share of the bonds, so a formally empty shell has one too.", "What a shell has below the lowest energy that is counted, as in the 2s bands of N, O and F, is left out, so its count can be short.", "Energies are from the valence-band top, and states are counted down to −12 eV, or −17 for Ba 5p and Hg 5d. A shell may have gaps between its marks, so its centre is a mean and needn't be a level. Weight in a distant band can pull a mark far out, and the centre too.", "The shares of the highest filled and the lowest empty state are means over any states that are degenerate with them. Those within 0.3 eV can differ, since a flatter band nearby can outweigh that state.", "The empty d shell of Ba is projected on for the shares, and not for the counts.", "The d shell of Ba is wide enough to take in part of the neighbours' states, so its weight in the filled states can be too high.", "These states are calculated without spin–orbit coupling, which would split Ba 5p, Hg 5d and W 5d.", "The remaining notes are on the crystal's structure and ground state.", "The gap in r²SCAN is typically 20 to 30% too narrow, by our tests.", "With spin–orbit coupling a gap in r²SCAN is usually too narrow, so it needn't be nearer the real one than the gap without."], "caution": "Some of these results are doubtful; see the notes after them.", "structure": {"cell": {"a": 10.303, "b": 5.945, "c": 6.042, "beta": 125.4}, "sites": [["Ba", "4i", 0.2498, 0, 0.7466], ["Hg", "2a", 0, 0, 0], ["W", "2d", 0, 0.5, 0.5], ["O", "4i", 0.2757, 0, 0.2152], ["O", "8j", 0.0329, 0.2722, 0.3113]], "relaxed_in": "r²SCAN", "starting_structure": "a calculated one from the Alexandria database"}, "values": {"filled_shells": {"Ba 5p": {"electrons_per_atom": 5.9, "centre_eV": -10.92, "lower_mark_eV": -11.1, "upper_mark_eV": -10.0}, "Hg 5d": {"electrons_per_atom": 9.9, "centre_eV": -5.12, "lower_mark_eV": -6.2, "upper_mark_eV": -2.1}, "W 5d": {"electrons_per_atom": 3.1, "centre_eV": -4.22, "lower_mark_eV": -5.9, "upper_mark_eV": -3.2}, "O 2p": {"electrons_per_atom": 5.1, "centre_eV": -2.25, "lower_mark_eV": -5.2, "upper_mark_eV": -0.6}}, "shares_within_0.3_eV_of_the_valence_band_top_percent": {"O 2p": 80, "Hg 5d": 16, "Ba 5d": 1, "the rest": 3}, "shares_within_0.3_eV_of_the_conduction_band_bottom_percent": {"W 5d": 27, "O 2p": 12, "Ba 5d": 4, "the rest": 57}, "shares_of_the_highest_filled_state_percent": {"O 2p": 80, "Hg 5d": 17, "the rest": 2}, "shares_of_the_lowest_empty_state_percent": {"W 5d": 28, "O 2p": 8, "Ba 5d": 4, "the rest": 61}}, "ground_state": {"method": "r²SCAN", "program": "our DFT code", "energy_above_hull_meV_per_atom": 39, "magnetic_order": "none"}, "notes_on_the_results": {"notes": ["The highest energy at which Ba 5p holds most of the states is −10.69 eV, and the next band begins 4.25 eV above that.", "The rest of the states lies in shells that aren't named, such as most elements' outer s, or in no orbital, as between the atoms. At the conduction-band bottom it is so large that the named shells are a poor description. Most metals' empty p shells aren't projected on, so their neighbours' counts and shares take in part of that weight."]}, "run_times": {"this_property": ["Our DFT code, r²SCAN single point with density of states, 2 runs (10 atoms, 5×5×5 k-mesh, 12×12×12 k-mesh for the density of states): 20 to 22 s each on 16 vCPUs (Intel Xeon).", "Of these, the runs added for the analysis of the shells (methods run: r²SCAN) used 5.3 vCPU-minutes.", "Of these, the runs added for the analysis of the band edges (methods run: r²SCAN) used 5.9 vCPU-minutes.", "A calculation may also rest on runs that weren't added for it."]}}